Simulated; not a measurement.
{"formula": "MnPa2Se6", "space_group": "P2_1/c", "property": "orbital make-up of the electronic states", "method": {"name": "r²SCAN, with Löwdin's projections of the states", "program": "our DFT code", "known_error": "In our tests on 61 crystals, our DFT code and VASP agreed within 0.05 eV on a centre and 1 point on a share nine times in ten, but another choice of orbitals often changes a share by 10 to 60% of itself, and typically moves a centre by 0.1 eV, or by 0.3 for an early metal's d and 0.7 for a metal's p."}, "notes": ["Our DFT code projects the states on free atoms' orbitals, made orthogonal by Löwdin's method, and our own script averages over energy, so counts and shares are approximate.", "A shell's centre is the mean energy of the middle 80% of its filled states, over all its element's atoms, and its marks are the means around their 10% and 90% points. Its count includes its share of the bonds, so a formally empty shell has one too.", "Energies are from the valence-band top, and states are counted down to −12 eV, or −17 for Pa 6d and Se 4p. A shell may have gaps between its marks, so its centre is a mean and needn't be a level. Weight in a distant band can pull a mark far out, and the centre too.", "In reality the 5f states of Pa are much changed by spin–orbit coupling and by correlation, which are left out, so their figures are only a rough guide.", "The shares of the highest filled and the lowest empty state are means over any states that are degenerate with them. Those within 0.3 eV can differ, since a flatter band nearby can outweigh that state.", "The rest of the states lies in shells that aren't named, such as most elements' outer s, or in no orbital, as between the atoms. Most metals' empty p shells aren't projected on, so their neighbours' counts and shares take in part of that weight.", "The d shell of Pa is wide enough to take in part of the neighbours' states, so its weight in the filled states can be too high.", "These states are calculated without spin–orbit coupling, which would split Se 4p, and could mix or swap the make-up of the band edges.", "The remaining notes are on the crystal's structure and ground state.", "Few compounds of Pa have been made, so a missing competing phase is likelier than usual.", "A partly filled 5f shell has several states in r²SCAN, and a calculation can end in one that is up to 0.1 eV per atom above the lowest, with another gap and another ranking of the magnetic orders.", "r²SCAN puts the filled 5f levels of protactinium too high and the empty ones too low, so the real gap may be much wider than r²SCAN's.", "With spin–orbit coupling a gap in r²SCAN is usually too narrow, so it needn't be nearer the real one than the gap without.", "r²SCAN can choose the wrong magnetic order, or give one to a crystal that really has none."], "caution": "The crystal's structure or ground state is in some doubt; see the notes after the results.", "structure": {"cell": {"a": 6.429, "b": 7.25, "c": 11.313, "beta": 125.27}, "sites": [["Mn", "2a", 0, 0, 0], ["Pa", "4e", 0.2008, 0.1274, 0.7533], ["Se", "4e", 0.0994, 0.1731, 0.4355], ["Se", "4e", 0.2744, 0.6744, 0.4368], ["Se", "4e", 0.4128, 0.0445, 0.2554]], "relaxed_in": "r²SCAN", "starting_structure": "a calculated one from the Alexandria database"}, "values": {"filled_shells": {"Mn 3d": {"electrons_per_atom": 5.3, "centre_eV": -3.53, "lower_mark_eV": -4.8, "upper_mark_eV": -1.6}, "Pa 6d": {"electrons_per_atom": 2.7, "centre_eV": null, "lower_mark_eV": null, "upper_mark_eV": -2.1}, "Pa 5f": {"electrons_per_atom": 1.7, "centre_eV": -2.01, "lower_mark_eV": -3.8, "upper_mark_eV": -0.5}, "Se 4p": {"electrons_per_atom": 4.4, "centre_eV": -3.21, "lower_mark_eV": -5.1, "upper_mark_eV": -1.4}}, "shares_within_0.3_eV_of_the_valence_band_top_percent": {"Pa 5f": 41, "Se 4p": 39, "Mn 3d": 14, "Pa 6d": 4, "the rest": 1}, "shares_within_0.3_eV_of_the_conduction_band_bottom_percent": {"Pa 5f": 90, "Pa 6d": 4, "Se 4p": 2, "Mn 3d": 2, "the rest": 1}, "shares_of_the_highest_filled_state_percent": {"Pa 5f": 52, "Se 4p": 34, "Mn 3d": 9, "Pa 6d": 4, "the rest": 1}, "shares_of_the_lowest_empty_state_percent": {"Pa 5f": 97, "Pa 6d": 1, "Se 4p": 1, "the rest": 1}, "other_spins_edge_below_the_valence_band_top_eV": 0.24, "other_spins_edge_above_the_conduction_band_bottom_eV": 0.05, "top_and_bottom_have_opposite_spins": false}, "ground_state": {"method": "r²SCAN", "program": "our DFT code", "energy_above_hull_meV_per_atom": 7, "magnetic_order": "ferromagnetic"}, "notes_on_the_results": {"notes": ["Part of Pa 6d lies far down, among the s bands, which pull its lower mark down to −13.2 eV, and can pull its centre too, which comes out at −5.16 eV, so neither is given as a value.", "The remaining notes are on the crystal's structure and ground state.", "The ground state's moments on protactinium are the spins alone, without the orbital moments that spin–orbit coupling brings. The real moments on protactinium, and their order, may be quite different, or they may vanish."]}, "run_times": {"this_property": ["Our DFT code, r²SCAN single point with density of states (18 atoms, 80 k-points, 432-point k-mesh for the density of states, spin-polarised): 85 s on 16 vCPUs (AMD EPYC)."]}}